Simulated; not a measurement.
{"formula": "KCd(OCN)3", "space_group": "Pnma", "property": "refractive index and optical absorption", "method": {"name": "r²SCAN by independent particles, moved to HSE06's gap, without excitons, local fields, phonons or spin–orbit coupling", "program": "dft", "known_error": "In our tests on 54 crystals with direct gaps over 1.2 eV, it missed the refractive index measured below the gap by 3% on average, while Abbe numbers were about a quarter too high, and absorption near the edge was often only half the measured."}, "notes": ["Local fields, which are strong in a molecule or a molecular ion, would lower the index most along its bonds, and can halve the birefringence, though they hardly changed a carbonate's.", "The remaining notes are on the crystal's structure and ground state.", "The gap in r²SCAN is typically 20 to 30% too narrow, by our tests."], "values": {"refractive_index_at_long_wavelengths": 1.66, "electronic_permittivity": 2.74, "refractive_index_at_589_nm": 1.68, "refractive_index_at_589_nm_by_polarisation": {"along a": 1.7, "along b": 1.5, "along c": 1.81}, "birefringence_at_long_wavelengths": 0.29, "birefringence_at_589_nm": 0.308, "abbe_number": 44, "onset_of_direct_absorption_at_1_per_μm_eV": 6.07, "onset_above_band_gap_eV": 0.34, "onset_of_direct_absorption_at_10_per_μm_eV": 6.53, "direct_absorption_at_589_nm_per_μm": 0, "efficiency_of_an_ideal_solar_cell_0.5_μm_thick_by_direct_absorption_percent": 0.0}, "structure": {"cell": {"a": 10.065, "b": 3.68, "c": 18.256}, "sites": [["K", "4c", 0.0732, 0.25, 0.163], ["Cd", "4c", 0.1371, 0.25, 0.5442], ["C", "4c", 0.0794, 0.25, 0.3739], ["C", "4c", 0.1351, 0.25, 0.9717], ["C", "4c", 0.1491, 0.25, 0.7156], ["O", "4c", 0.0377, 0.25, 0.9346], ["O", "4c", 0.0884, 0.25, 0.7719], ["O", "4c", 0.1341, 0.25, 0.3166], ["N", "4c", 0.022, 0.25, 0.432], ["N", "4c", 0.2122, 0.25, 0.6602], ["N", "4c", 0.2323, 0.25, 0.0095]], "relaxed_in": "r²SCAN", "starting_structure": "a calculated one from the Materials Project"}, "ground_state": {"method": "r²SCAN", "program": "dft", "energy_above_hull_meV_per_atom": 63, "magnetic_order": "none"}, "notes_on_the_results": {"notes": ["Every transition is moved up by 1.00 eV, which makes the least direct gap 5.78 eV, as in HSE06. The band gap in HSE06 is 5.73 eV, and without phonons nothing is absorbed between the two.", "The transition across r²SCAN's least direct gap, at Γ, is forbidden or nearly so: its Kane energy 2|p|²/m is under 0.01 eV. The first transition at that point whose mean Kane energy is 1 eV or more lies 1.55 eV higher.", "Some polarisation reaches 1 per μm at 5.99 eV, and at 6.08 eV all of them do, a spread of 0.09 eV. By axis, it is first reached at 6.07 eV along a, 5.99 eV along b and 6.08 eV along c.", "Up to 13 eV, the mean ε₂, smoothed by 0.1 eV, has peaks of 3.0 at 7.5 eV, 6.5 at 8.9 eV, 5.6 at 9.5 eV and 1.9 at 10.8 eV.", "The onsets share the error of HSE06's gap. In our tests on crystals other than halides to which it gave 4 to 6 eV, HSE06 missed 14 measured band gaps by 0.4 eV on average, nearly always too narrow, and 28 edges of absorption by as much, either way."]}, "run_times": {"this_property": ["HSE06 single point with band energies (44 atoms, 10 k-points, bands at 8 k-points): 37 s on 32 vCPUs (AMD EPYC).", "r²SCAN single point with independent-particle optics (44 atoms, 24 k-points, 288 bands, k·p interpolation between the k-points): 2.4 min on 4 vCPUs (AMD EPYC).", "r²SCAN single point with independent-particle optics (44 atoms, 24 k-points, 1 k-point for the optics, 86 empty bands): 22 s on 16 vCPUs (AMD EPYC).", "Together these used 35 vCPU-minutes."]}}